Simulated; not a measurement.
{"series": "Knocking atoms off a monolayer of MoS₂, then modified (S replaced by F: 2 in the cell, or 1.4 per nm²), along the normal", "what_changes": "the kicked atoms", "about": "These values are gathered from the members' own records, and the series may have further members that aren't given here. A pair of members is compared in the methods that have both. The methods disagree on it if two put it in opposite orders, each by more than any stated margin, and it's otherwise too close to tell if one is within that margin. Signs are counted likewise. A percentage is null where the mean size is within the margin. Agreement between methods doesn't show that they're right.", "quantities": [{"quantity": "the least kick that takes it off, in eV", "methods_and_checks": ["Molecular dynamics in r²SCAN in VASP, on few k-points, with each threshold found to within 3%. Where surfaces are compared, each has one site, chosen for its few bonds to the host, and beside a foreign atom if any is. It needn't be the easiest site. A group's atoms all get the same velocity, and the threshold for a recoil of just one of them could be quite different. A sample was searched again in other functionals. Three thresholds in r²SCAN were checked against electron-beam damage. A threshold's largest part is the energy to free an atom, which was checked by 24 elements' cohesive energies, without zero-point or spin–orbit terms. In r²SCAN those are a mean of 0.36 eV (6%) off, and the differences between elements 0.51 eV (25%), of which 94% have the right sign. The three thresholds meet the marks that were set beforehand, and those differences miss theirs, of 20%. Neither check has a surface of this sort, so it's unchecked."], "members": [{"member": "F from atom 47, with 3 bonds to Mo", "note": "Its own record lists doubts.", "r²SCAN": 4.9}, {"member": "Mo from atom 27, with 6 bonds to F and S", "note": "It probably has to squeeze past another atom.", "r²SCAN": 17.1}, {"member": "MoF from atom 27, with 7 bonds to Mo and S", "note": "It probably has to squeeze past another atom.", "r²SCAN": 15.3}]}, {"quantity": "the frozen removal energy, in eV", "methods_and_checks": ["In VASP, on few k-points. The energy to take the kicked atoms far away with every atom frozen, theirs and the slab's, as single points on the r²SCAN structure. The slab and the free atoms are each neutral, and each the lowest that a few starting spins led to. The other methods start from r²SCAN's electronic states, and only rVV10 has long-range dispersion. Nothing relaxes, so it's more than a desorption energy. It can't be measured."], "members": [{"member": "F from atom 47, with 3 bonds to Mo", "note": "Its own record lists doubts.", "r²SCAN": 4.54, "r²SCAN+rVV10": 4.64, "PBEsol": 4.87, "RPBE": 4.05, "HSE06": 4.11}, {"member": "Mo from atom 27, with 6 bonds to F and S", "r²SCAN": 11.69, "r²SCAN+rVV10": 12.03, "PBEsol": 13.34, "RPBE": 11.17, "HSE06": 11.68}, {"member": "MoF from atom 27, with 7 bonds to Mo and S", "r²SCAN": 11.63, "r²SCAN+rVV10": 12.05, "PBEsol": 13.08, "RPBE": 10.63, "HSE06": 11.38}], "agreement": {"margin": 0.1, "all methods": {"on_each_member's_sign": {"agree": 3, "disagree": 0}, "on_each_pair's_order": {"agree": 2, "disagree": 0, "too_close_to_tell": 1}}, "r²SCAN+rVV10 against r²SCAN": {"on_each_member's_sign": {"agree": 3, "disagree": 0}, "on_each_pair's_order": {"agree": 2, "disagree": 0, "too_close_to_tell": 1}, "mean_difference": 0.287, "mean_absolute_difference_as_percent_of_the_mean_size": 3.1, "mean_absolute_difference_in_changes_between_members_as_percent_of_their_mean_size": 4.5}, "PBEsol against r²SCAN": {"on_each_member's_sign": {"agree": 3, "disagree": 0}, "on_each_pair's_order": {"agree": 2, "disagree": 0, "too_close_to_tell": 1}, "mean_difference": 1.14, "mean_absolute_difference_as_percent_of_the_mean_size": 12.3, "mean_absolute_difference_in_changes_between_members_as_percent_of_their_mean_size": 18.5}, "RPBE against r²SCAN": {"on_each_member's_sign": {"agree": 3, "disagree": 0}, "on_each_pair's_order": {"agree": 2, "disagree": 0, "too_close_to_tell": 1}, "mean_difference": -0.67, "mean_absolute_difference_as_percent_of_the_mean_size": 7.2, "mean_absolute_difference_in_changes_between_members_as_percent_of_their_mean_size": 7.1}, "HSE06 against r²SCAN": {"on_each_member's_sign": {"agree": 3, "disagree": 0}, "on_each_pair's_order": {"agree": 2, "disagree": 0, "too_close_to_tell": 1}, "mean_difference": -0.23, "mean_absolute_difference_as_percent_of_the_mean_size": 2.5, "mean_absolute_difference_in_changes_between_members_as_percent_of_their_mean_size": 5.9}}}]}